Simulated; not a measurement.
{"material": "amorphous Hf₀.₇La₀.₃O₁.₃₅N₀.₃₄ on GaN", "family": "amorphous insulators on GaN and silicon carbide", "design": {"channel": "GaN", "host": "Hf", "guest": "La", "share": 0.3, "nitrogen": 0.2}, "what": "one periodic stack of amorphous Hf₀.₇La₀.₃O₁.₃₅N₀.₃₄ and GaN(0001), with two interfaces", "formula": "Ga120Hf28La12H18N136O59", "method": "Quenched from the melt with the learned potential PET-MAD, and partly relaxed in r²SCAN with the channel's inner planes held. The barriers use this stack's line-up, HSE06 edges for the channel, and dielectric-dependent PBE0 edges for the vibrating glass. The channel is two mirrored halves, whose backs are capped with hydrogen and face each other across a gap.", "check_against_measurements": {"summary": "Barriers for holes were compared with 18 photoemission values from three groups, mostly of simple oxides on GaN. A change of insulator within one group's values was 0.63 eV off, against 1.03 eV for predicting no change, but among the metal oxides alone it was hardly better than predicting no change. Barriers for electrons failed the same check (1.6 eV off, no better than no change), and oxynitrides, the interface's own dipole and the other properties are unchecked.", "properties": {"barrier for holes": {"bar": "missed, with an error in a change of 0.63 eV, where 0.5 was allowed and predicting no change gives 1.03", "least_change_taken_as_resolved": "0.65 eV"}}, "failed": {"barrier for electrons": "an error in a change of 1.63 eV, against a bar of 0.50 and 1.60 for predicting no change"}}, "known_limit": "Against 12 measured cases on GaN and SiC, ten of this method's conduction edges were within about 0.8 eV, as often high as low. MgO's was about 3 eV too low, and that of an oxide of Al and Ti 1.5 eV too high. So a change in the barrier for electrons between insulators was no better than predicting none.", "caveats": ["By our own rule, a cell is partly crystallised if its cations' strongest Bragg peak is over half a perfect crystal's. Glassy ones have 0.15 to 0.4 of it, and some lie between.", "The hybrid's gaps of these glasses can miss those of real films by about 2 eV either way. Silica's is 9.9 eV against a measured 8.9 (Afanas'ev and Stesmans, 2000), and MgO's barriers on GaN are 2.3 eV for holes and 0.1 for electrons, against a measured 1.2 and 2.8 (Supardan and colleagues, 2019)."], "against_photoemission": "This very pair wasn't compared. In the check's HfO₂ on GaN, the barrier for holes is 0.31 eV above the median of 2 series of measurements (whose values span 1.3 eV). Nitrogen moves the valence edge, and this design may miss by another amount.", "quench_ps": 13.8, "partly_crystallised": false, "strongest_bragg_peak_of_the_cations": 0.23, "barriers_ev": {"electrons": 1.663, "holes": -0.435}, "r2scan_gap_at_one_k_point_ev": 1.221, "largest_force_left_ev_angstrom": 0.041, "structure_from_learned_potential": {"lattice_angstrom": [[9.567, 5.524, 0.0], [-9.567, 5.524, 0.0], [0.0, 0.0, 46.161]], "sites_fractional": [["Ga", 0.997, 0.4988, 0.61], ["Ga", 0.1627, 0.8272, 0.6102], ["Ga", 0.0017, 0.9987, 0.6081], ["Ga", 0.1647, 0.3311, 0.6068], ["Ga", 0.3255, 0.6591, 0.6102], ["Ga", 0.336, 0.1637, 0.6064], ["Ga", 0.4951, 0.4987, 0.6077], ["Ga", 0.6681, 0.8324, 0.5996], ["Ga", 0.5005, 0.9993, 0.5989], ["Ga", 0.6657, 0.3361, 0.6073], ["Ga", 0.8344, 0.6653, 0.6076], ["Ga", 0.8346, 0.165, 0.6098], ["N", 0.1643, 0.6648, 0.5944], ["N", 0.3299, 0.9931, 0.5939], ["N", 0.1684, 0.165, 0.5938], ["N", 0.3301, 0.4984, 0.5932], ["N", 0.4974, 0.8291, 0.5943], ["N", 0.4994, 0.3332, 0.593], ["N", 0.6661, 0.6646, 0.5936], ["N", 0.8335, 0.0008, 0.5934], ["N", 0.6684, 0.1672, 0.5944], ["N", 0.833, 0.4993, 0.5933], ["N", 0.0005, 0.8324, 0.5944], ["N", 0.9973, 0.331, 0.5945], ["Ga", 0.1657, 0.666, 0.5524], ["Ga", 0.3298, 0.9986, 0.5506], ["Ga", 0.1669, 0.167, 0.5515], ["Ga", 0.3326, 0.4996, 0.5515], ["Ga", 0.4974, 0.8301, 0.5499], ["Ga", 0.5001, 0.3336, 0.5513], ["Ga", 0.6669, 0.6639, 0.5506], ["Ga", 0.8359, 0.0026, 0.5507], ["Ga", 0.6699, 0.1696, 0.5508], ["Ga", 0.8343, 0.5001, 0.5515], ["Ga", 0.0003, 0.833, 0.552], ["Ga", 0.0003, 0.3342, 0.5521], ["N", 0.0, 0.5, 0.5377], ["N", 0.1667, 0.8333, 0.5377], ["N", 0.0, 0.0, 0.5377], ["N", 0.1667, 0.3333, 0.5377], ["N", 0.3333, 0.6667, 0.5377], ["N", 0.3333, 0.1667, 0.5377], ["N", 0.5, 0.5, 0.5377], ["N", 0.6667, 0.8333, 0.5377], ["N", 0.5, 0.0, 0.5377], ["N", 0.6667, 0.3333, 0.5377], ["N", 0.8333, 0.6667, 0.5377], ["N", 0.8333, 0.1667, 0.5377], ["Ga", 0.0, 0.5, 0.4953], ["Ga", 0.1667, 0.8333, 0.4953], ["Ga", 0.0, 0.0, 0.4953], ["Ga", 0.1667, 0.3333, 0.4953], ["Ga", 0.3333, 0.6667, 0.4953], ["Ga", 0.3333, 0.1667, 0.4953], ["Ga", 0.5, 0.5, 0.4953], ["Ga", 0.6667, 0.8333, 0.4953], ["Ga", 0.5, 0.0, 0.4953], ["Ga", 0.6667, 0.3333, 0.4953], ["Ga", 0.8333, 0.6667, 0.4953], ["Ga", 0.8333, 0.1667, 0.4953], ["N", 0.1667, 0.6667, 0.4814], ["N", 0.3333, 1.0, 0.4814], ["N", 0.1667, 0.1667, 0.4814], ["N", 0.3333, 0.5, 0.4814], ["N", 0.5, 0.8333, 0.4814], ["N", 0.5, 0.3333, 0.4814], ["N", 0.6667, 0.6667, 0.4814], ["N", 0.8333, 1.0, 0.4814], ["N", 0.6667, 0.1667, 0.4814], ["N", 0.8333, 0.5, 0.4814], ["N", 0.0, 0.8333, 0.4814], ["N", 1.0, 0.3333, 0.4814], ["Ga", 0.1667, 0.6667, 0.439], ["Ga", 0.3333, 1.0, 0.439], ["Ga", 0.1667, 0.1667, 0.439], ["Ga", 0.3333, 0.5, 0.439], ["Ga", 0.5, 0.8333, 0.439], ["Ga", 0.5, 0.3333, 0.439], ["Ga", 0.6667, 0.6667, 0.439], ["Ga", 0.8333, 1.0, 0.439], ["Ga", 0.6667, 0.1667, 0.439], ["Ga", 0.8333, 0.5, 0.439], ["Ga", 0.0, 0.8333, 0.439], ["Ga", 1.0, 0.3333, 0.439], ["N", 0.0, 0.5, 0.4252], ["N", 0.1667, 0.8333, 0.4252], ["N", 0.0, 0.0, 0.4252], ["N", 0.1667, 0.3333, 0.4252], ["N", 0.3333, 0.6667, 0.4252], ["N", 0.3333, 0.1667, 0.4252], ["N", 0.5, 0.5, 0.4252], ["N", 0.6667, 0.8333, 0.4252], ["N", 0.5, 0.0, 0.4252], ["N", 0.6667, 0.3333, 0.4252], ["N", 0.8333, 0.6667, 0.4252], ["N", 0.8333, 0.1667, 0.4252], ["Ga", 0.0, 0.5, 0.3828], ["Ga", 0.1667, 0.8333, 0.3828], ["Ga", 0.0, 0.0, 0.3828], ["Ga", 0.1667, 0.3333, 0.3828], ["Ga", 0.3333, 0.6667, 0.3828], ["Ga", 0.3333, 0.1667, 0.3828], ["Ga", 0.5, 0.5, 0.3828], ["Ga", 0.6667, 0.8333, 0.3828], ["Ga", 0.5, 0.0, 0.3828], ["Ga", 0.6667, 0.3333, 0.3828], ["Ga", 0.8333, 0.6667, 0.3828], ["Ga", 0.8333, 0.1667, 0.3828], ["N", 0.1667, 0.6667, 0.3689], ["N", 0.3333, 1.0, 0.3689], ["N", 0.1667, 0.1667, 0.3689], ["N", 0.3333, 0.5, 0.3689], ["N", 0.5, 0.8333, 0.3689], ["N", 0.5, 0.3333, 0.3689], ["N", 0.6667, 0.6667, 0.3689], ["N", 0.8333, 1.0, 0.3689], ["N", 0.6667, 0.1667, 0.3689], ["N", 0.8333, 0.5, 0.3689], ["N", 0.0, 0.8333, 0.3689], ["N", 1.0, 0.3333, 0.3689], ["H", 0.3333, 1.0, 0.3468], ["H", 0.1667, 0.1667, 0.3468], ["H", 0.3333, 0.5, 0.3468], ["H", 0.5, 0.8333, 0.3468], ["H", 0.6667, 0.6667, 0.3468], ["H", 0.6667, 0.1667, 0.3468], ["H", 0.8333, 0.5, 0.3468], ["H", 0.0, 0.8333, 0.3468], ["H", 1.0, 0.3333, 0.3468], ["Ga", 0.9996, 0.5013, 0.0027], ["Ga", 0.1599, 0.832, 0.9983], ["Ga", 0.9927, 0.9968, 0.9954], ["Ga", 0.1623, 0.3318, 0.0011], ["Ga", 0.3291, 0.6668, 0.0025], ["Ga", 0.328, 0.1655, 0.0005], ["Ga", 0.4964, 0.4993, 0.0003], ["Ga", 0.6658, 0.835, 0.0028], ["Ga", 0.4937, 0.9993, 0.0014], ["Ga", 0.6564, 0.327, 0.0016], ["Ga", 0.8282, 0.6623, 0.9964], ["Ga", 0.8298, 0.1666, 0.9998], ["N", 0.1638, 0.6703, 0.015], ["N", 0.3259, 0.9985, 0.0138], ["N", 0.1593, 0.1626, 0.0125], ["N", 0.3296, 0.4989, 0.0141], ["N", 0.4966, 0.8333, 0.0147], ["N", 0.4932, 0.3323, 0.0145], ["N", 0.6645, 0.665, 0.0131], ["N", 0.8344, 0.0025, 0.0138], ["N", 0.6627, 0.164, 0.0145], ["N", 0.8271, 0.4966, 0.0129], ["N", 0.9925, 0.8307, 0.0115], ["N", 0.9966, 0.3314, 0.0142], ["Ga", 0.1665, 0.6682, 0.0569], ["Ga", 0.332, 0.9994, 0.0563], ["Ga", 0.1651, 0.1651, 0.0556], ["Ga", 0.3331, 0.4997, 0.0566], ["Ga", 0.4999, 0.8336, 0.0569], ["Ga", 0.499, 0.3331, 0.0567], ["Ga", 0.6672, 0.6661, 0.0559], ["Ga", 0.8352, 0.0012, 0.056], ["Ga", 0.6669, 0.1664, 0.0566], ["Ga", 0.8324, 0.5005, 0.056], ["Ga", 0.9989, 0.8334, 0.0548], ["Ga", 0.9995, 0.3325, 0.0566], ["N", 0.0, 0.5, 0.0701], ["N", 0.1667, 0.8333, 0.0701], ["N", 0.0, 0.0, 0.0701], ["N", 0.1667, 0.3333, 0.0701], ["N", 0.3333, 0.6667, 0.0701], ["N", 0.3333, 0.1667, 0.0701], ["N", 0.5, 0.5, 0.0701], ["N", 0.6667, 0.8333, 0.0701], ["N", 0.5, 0.0, 0.0701], ["N", 0.6667, 0.3333, 0.0701], ["N", 0.8333, 0.6667, 0.0701], ["N", 0.8333, 0.1667, 0.0701], ["Ga", 0.0, 0.5, 0.1125], ["Ga", 0.1667, 0.8333, 0.1125], ["Ga", 0.0, 0.0, 0.1125], ["Ga", 0.1667, 0.3333, 0.1125], ["Ga", 0.3333, 0.6667, 0.1125], ["Ga", 0.3333, 0.1667, 0.1125], ["Ga", 0.5, 0.5, 0.1125], ["Ga", 0.6667, 0.8333, 0.1125], ["Ga", 0.5, 0.0, 0.1125], ["Ga", 0.6667, 0.3333, 0.1125], ["Ga", 0.8333, 0.6667, 0.1125], ["Ga", 0.8333, 0.1667, 0.1125], ["N", 0.1667, 0.6667, 0.1264], ["N", 0.3333, 1.0, 0.1264], ["N", 0.1667, 0.1667, 0.1264], ["N", 0.3333, 0.5, 0.1264], ["N", 0.5, 0.8333, 0.1264], ["N", 0.5, 0.3333, 0.1264], ["N", 0.6667, 0.6667, 0.1264], ["N", 0.8333, 1.0, 0.1264], ["N", 0.6667, 0.1667, 0.1264], ["N", 0.8333, 0.5, 0.1264], ["N", 0.0, 0.8333, 0.1264], ["N", 1.0, 0.3333, 0.1264], ["Ga", 0.1667, 0.6667, 0.1688], ["Ga", 0.3333, 1.0, 0.1688], ["Ga", 0.1667, 0.1667, 0.1688], ["Ga", 0.3333, 0.5, 0.1688], ["Ga", 0.5, 0.8333, 0.1688], ["Ga", 0.5, 0.3333, 0.1688], ["Ga", 0.6667, 0.6667, 0.1688], ["Ga", 0.8333, 1.0, 0.1688], ["Ga", 0.6667, 0.1667, 0.1688], ["Ga", 0.8333, 0.5, 0.1688], ["Ga", 0.0, 0.8333, 0.1688], ["Ga", 1.0, 0.3333, 0.1688], ["N", 0.0, 0.5, 0.1827], ["N", 0.1667, 0.8333, 0.1827], ["N", 0.0, 0.0, 0.1827], ["N", 0.1667, 0.3333, 0.1827], ["N", 0.3333, 0.6667, 0.1827], ["N", 0.3333, 0.1667, 0.1827], ["N", 0.5, 0.5, 0.1827], ["N", 0.6667, 0.8333, 0.1827], ["N", 0.5, 0.0, 0.1827], ["N", 0.6667, 0.3333, 0.1827], ["N", 0.8333, 0.6667, 0.1827], ["N", 0.8333, 0.1667, 0.1827], ["Ga", 0.0, 0.5, 0.2251], ["Ga", 0.1667, 0.8333, 0.2251], ["Ga", 0.0, 0.0, 0.2251], ["Ga", 0.1667, 0.3333, 0.2251], ["Ga", 0.3333, 0.6667, 0.2251], ["Ga", 0.3333, 0.1667, 0.2251], ["Ga", 0.5, 0.5, 0.2251], ["Ga", 0.6667, 0.8333, 0.2251], ["Ga", 0.5, 0.0, 0.2251], ["Ga", 0.6667, 0.3333, 0.2251], ["Ga", 0.8333, 0.6667, 0.2251], ["Ga", 0.8333, 0.1667, 0.2251], ["N", 0.1667, 0.6667, 0.2389], ["N", 0.3333, 1.0, 0.2389], ["N", 0.1667, 0.1667, 0.2389], ["N", 0.3333, 0.5, 0.2389], ["N", 0.5, 0.8333, 0.2389], ["N", 0.5, 0.3333, 0.2389], ["N", 0.6667, 0.6667, 0.2389], ["N", 0.8333, 1.0, 0.2389], ["N", 0.6667, 0.1667, 0.2389], ["N", 0.8333, 0.5, 0.2389], ["N", 0.0, 0.8333, 0.2389], ["N", 1.0, 0.3333, 0.2389], ["H", 0.3333, 1.0, 0.261], ["H", 0.1667, 0.1667, 0.261], ["H", 0.3333, 0.5, 0.261], ["H", 0.5, 0.8333, 0.261], ["H", 0.6667, 0.6667, 0.261], ["H", 0.6667, 0.1667, 0.261], ["H", 0.8333, 0.5, 0.261], ["H", 0.0, 0.8333, 0.261], ["H", 1.0, 0.3333, 0.261], ["O", 0.1358, 0.6347, 0.6994], ["O", 0.1295, 0.7757, 0.8604], ["Hf", 0.8091, 0.3188, 0.6754], ["O", 0.8606, 0.7732, 0.7881], ["La", 0.6548, 0.6874, 0.9306], ["O", 0.8567, 0.0711, 0.7866], ["N", 0.6253, 0.5128, 0.7729], ["Hf", 0.9754, 0.278, 0.7661], ["O", 0.8057, 0.2302, 0.7435], ["O", 0.7058, 0.3271, 0.7987], ["La", 0.241, 0.2564, 0.8642], ["O", 0.6739, 0.3439, 0.647], ["O", 0.481, 0.3308, 0.9049], ["O", 0.6295, 0.1565, 0.6958], ["Hf", 0.3143, 0.9533, 0.8608], ["O", 0.5181, 0.0884, 0.7691], ["O", 0.0209, 0.2242, 0.8681], ["N", 0.8099, 0.4873, 0.6972], ["O", 0.9957, 0.3987, 0.9112], ["Hf", 0.0628, 0.642, 0.7389], ["Hf", 0.0921, 0.9965, 0.7248], ["O", 0.6377, 0.1555, 0.9126], ["N", 0.3171, 0.4876, 0.6999], ["N", 0.4969, 0.83, 0.9152], ["Hf", 0.5193, 0.5104, 0.8068], ["O", 0.9881, 0.9954, 0.955], ["Hf", 0.7215, 0.727, 0.8574], ["O", 0.6731, 0.8512, 0.9628], ["O", 0.3544, 0.1555, 0.6461], ["Hf", 0.9922, 0.6721, 0.6744], ["O", 0.336, 0.1811, 0.9593], ["La", 0.6935, 0.0038, 0.7248], ["O", 0.108, 0.1339, 0.8201], ["N", 0.4314, 0.3053, 0.8231], ["Hf", 0.2457, 0.2274, 0.7881], ["O", 0.82, 0.1643, 0.9594], ["Hf", 0.6169, 0.0327, 0.8751], ["O", 0.7608, 0.0077, 0.9017], ["O", 0.2369, 0.5548, 0.8512], ["Hf", 0.6004, 0.3675, 0.8678], ["N", 0.4915, 0.4971, 0.648], ["O", 0.7335, 0.0937, 0.8406], ["N", 0.4406, 0.8638, 0.8587], ["Hf", 0.3866, 0.686, 0.8815], ["O", 0.1636, 0.8345, 0.9574], ["Hf", 0.329, 0.8277, 0.9368], ["O", 0.4847, 0.3532, 0.6985], ["O", 0.6504, 0.6612, 0.6934], ["La", 0.0221, 0.5368, 0.866], ["O", 0.0106, 0.3323, 0.8088], ["La", 0.8206, 0.4365, 0.9353], ["La", 0.6375, 0.3076, 0.7424], ["Hf", 0.1637, 0.5054, 0.9369], ["O", 0.9987, 0.6025, 0.8155], ["O", 0.8317, 0.6559, 0.6479], ["O", 0.1756, 0.0273, 0.8661], ["La", 0.3841, 0.9685, 0.6811], ["O", 0.2107, 0.6652, 0.9069], ["O", 0.1347, 0.997, 0.7682], ["Hf", 0.6489, 0.9919, 0.9399], ["O", 0.3019, 0.4735, 0.9099], ["O", 0.016, 0.504, 0.9631], ["Hf", 0.3027, 0.3318, 0.7272], ["O", 0.5032, 0.8472, 0.6947], ["O", 0.1714, 0.3438, 0.9593], ["O", 0.8343, 0.1615, 0.6497], ["N", 0.325, 0.6467, 0.65], ["N", 0.3111, 0.9943, 0.8127], ["Hf", 0.3115, 0.9758, 0.7668], ["Hf", 0.5113, 0.176, 0.8136], ["O", 0.0857, 0.4867, 0.7576], ["La", 0.9714, 0.1729, 0.9199], ["O", 0.9881, 0.0107, 0.6465], ["O", 0.3833, 0.2399, 0.7568], ["O", 0.8361, 0.7621, 0.893], ["O", 0.2218, 0.7678, 0.7649], ["O", 0.5871, 0.7171, 0.8186], ["Hf", 0.7456, 0.8621, 0.7939], ["O", 0.8493, 0.9146, 0.8361], ["Hf", 0.4795, 0.154, 0.9351], ["O", 0.6668, 0.8216, 0.7545], ["Hf", 0.8047, 0.5327, 0.7991], ["N", 0.9889, 0.4962, 0.6506], ["O", 0.1825, 0.1767, 0.9122], ["Hf", 0.6593, 0.5022, 0.6723], ["N", 0.482, 0.9997, 0.9601], ["La", 0.0722, 0.9162, 0.9194], ["O", 0.6256, 0.3039, 0.9615], ["O", 0.1633, 0.3183, 0.6483], ["Hf", 0.9946, 0.1406, 0.6756], ["Hf", 0.3332, 0.3411, 0.9358], ["O", 0.3102, 0.6663, 0.9622], ["O", 0.3302, 0.9825, 0.9087], ["Hf", 0.9262, 0.1462, 0.8307], ["La", 0.2104, 0.5838, 0.8019], ["O", 0.4867, 0.4958, 0.9597], ["O", 0.7834, 0.436, 0.8843], ["N", 0.5301, 0.1605, 0.8576], ["N", 0.1887, 0.1768, 0.6972], ["La", 0.766, 0.6844, 0.7369], ["O", 0.8745, 0.5523, 0.7571], ["N", 0.0077, 0.7868, 0.7145], ["O", 0.2887, 0.9953, 0.7217], ["N", 0.1316, 0.2408, 0.7535], ["Hf", 0.3384, 0.3068, 0.6657], ["Hf", 0.4692, 0.6556, 0.6794], ["O", 0.1595, 0.8255, 0.6505], ["O", 0.9835, 0.3114, 0.6927], ["O", 0.5456, 0.6411, 0.8795], ["O", 0.3201, 0.4426, 0.7919], ["La", 0.0556, 0.8854, 0.8221], ["Hf", 0.154, 0.4928, 0.6738], ["O", 0.9107, 0.0056, 0.7099], ["O", 0.8132, 0.6395, 0.956], ["N", 0.697, 0.5492, 0.838]]}, "structure_after_r2scan": {"lattice_angstrom": [[9.567, 5.524, 0.0], [-9.567, 5.524, 0.0], [0.0, 0.0, 46.161]], "sites_fractional": [["Ga", 0.9992, 0.4991, 0.6108], ["Ga", 0.1648, 0.827, 0.6105], ["Ga", 0.0029, 0.9986, 0.6091], ["Ga", 0.1665, 0.3312, 0.6076], ["Ga", 0.327, 0.6585, 0.6111], ["Ga", 0.3374, 0.1626, 0.6062], ["Ga", 0.4967, 0.4984, 0.6083], ["Ga", 0.67, 0.8325, 0.6007], ["Ga", 0.5022, 0.9996, 0.5994], ["Ga", 0.6679, 0.3362, 0.6079], ["Ga", 0.8368, 0.6655, 0.6082], ["Ga", 0.8369, 0.1656, 0.6105], ["N", 0.1666, 0.665, 0.5945], ["N", 0.3314, 0.9927, 0.5935], ["N", 0.1694, 0.1647, 0.594], ["N", 0.3315, 0.4981, 0.5934], ["N", 0.4994, 0.8294, 0.5942], ["N", 0.5015, 0.3327, 0.5931], ["N", 0.6685, 0.665, 0.5938], ["N", 0.8354, 0.0009, 0.5938], ["N", 0.6704, 0.1673, 0.5944], ["N", 0.8347, 0.4997, 0.5935], ["N", 0.0023, 0.8331, 0.5946], ["N", 0.9993, 0.331, 0.5947], ["Ga", 0.1659, 0.6659, 0.5528], ["Ga", 0.33, 0.9984, 0.5508], ["Ga", 0.1668, 0.1672, 0.5519], ["Ga", 0.3326, 0.4995, 0.5519], ["Ga", 0.4977, 0.8301, 0.5504], ["Ga", 0.5006, 0.3338, 0.5516], ["Ga", 0.6671, 0.664, 0.5511], ["Ga", 0.836, 0.0027, 0.5513], ["Ga", 0.6702, 0.1699, 0.5513], ["Ga", 0.8348, 0.5004, 0.552], ["Ga", 0.0005, 0.8333, 0.5524], ["Ga", 0.0007, 0.3344, 0.5525], ["N", 0.0, 0.5, 0.5377], ["N", 0.1667, 0.8333, 0.5377], ["N", 0.0, 0.0, 0.5377], ["N", 0.1667, 0.3333, 0.5377], ["N", 0.3333, 0.6667, 0.5377], ["N", 0.3333, 0.1667, 0.5377], ["N", 0.5, 0.5, 0.5377], ["N", 0.6667, 0.8333, 0.5377], ["N", 0.5, 0.0, 0.5377], ["N", 0.6667, 0.3333, 0.5377], ["N", 0.8333, 0.6667, 0.5377], ["N", 0.8333, 0.1667, 0.5377], ["Ga", 0.0, 0.5, 0.4953], ["Ga", 0.1667, 0.8333, 0.4953], ["Ga", 0.0, 0.0, 0.4953], ["Ga", 0.1667, 0.3333, 0.4953], ["Ga", 0.3333, 0.6667, 0.4953], ["Ga", 0.3333, 0.1667, 0.4953], ["Ga", 0.5, 0.5, 0.4953], ["Ga", 0.6667, 0.8333, 0.4953], ["Ga", 0.5, 0.0, 0.4953], ["Ga", 0.6667, 0.3333, 0.4953], ["Ga", 0.8333, 0.6667, 0.4953], ["Ga", 0.8333, 0.1667, 0.4953], ["N", 0.1667, 0.6667, 0.4814], ["N", 0.3333, 1.0, 0.4814], ["N", 0.1667, 0.1667, 0.4814], ["N", 0.3333, 0.5, 0.4814], ["N", 0.5, 0.8333, 0.4814], ["N", 0.5, 0.3333, 0.4814], ["N", 0.6667, 0.6667, 0.4814], ["N", 0.8333, 1.0, 0.4814], ["N", 0.6667, 0.1667, 0.4814], ["N", 0.8333, 0.5, 0.4814], ["N", 0.0, 0.8333, 0.4814], ["N", 1.0, 0.3333, 0.4814], ["Ga", 0.1667, 0.6667, 0.439], ["Ga", 0.3333, 1.0, 0.439], ["Ga", 0.1667, 0.1667, 0.439], ["Ga", 0.3333, 0.5, 0.439], ["Ga", 0.5, 0.8333, 0.439], ["Ga", 0.5, 0.3333, 0.439], ["Ga", 0.6667, 0.6667, 0.439], ["Ga", 0.8333, 1.0, 0.439], ["Ga", 0.6667, 0.1667, 0.439], ["Ga", 0.8333, 0.5, 0.439], ["Ga", 0.0, 0.8333, 0.439], ["Ga", 1.0, 0.3333, 0.439], ["N", 0.0, 0.5, 0.4252], ["N", 0.1667, 0.8333, 0.4252], ["N", 0.0, 0.0, 0.4252], ["N", 0.1667, 0.3333, 0.4252], ["N", 0.3333, 0.6667, 0.4252], ["N", 0.3333, 0.1667, 0.4252], ["N", 0.5, 0.5, 0.4252], ["N", 0.6667, 0.8333, 0.4252], ["N", 0.5, 0.0, 0.4252], ["N", 0.6667, 0.3333, 0.4252], ["N", 0.8333, 0.6667, 0.4252], ["N", 0.8333, 0.1667, 0.4252], ["Ga", 0.0, 0.5, 0.3828], ["Ga", 0.1667, 0.8333, 0.3828], ["Ga", 0.0, 0.0, 0.3828], ["Ga", 0.1667, 0.3333, 0.3828], ["Ga", 0.3333, 0.6667, 0.3828], ["Ga", 0.3333, 0.1667, 0.3828], ["Ga", 0.5, 0.5, 0.3828], ["Ga", 0.6667, 0.8333, 0.3828], ["Ga", 0.5, 0.0, 0.3828], ["Ga", 0.6667, 0.3333, 0.3828], ["Ga", 0.8333, 0.6667, 0.3828], ["Ga", 0.8333, 0.1667, 0.3828], ["N", 0.1667, 0.6667, 0.3689], ["N", 0.3333, 1.0, 0.3689], ["N", 0.1667, 0.1667, 0.3689], ["N", 0.3333, 0.5, 0.3689], ["N", 0.5, 0.8333, 0.3689], ["N", 0.5, 0.3333, 0.3689], ["N", 0.6667, 0.6667, 0.3689], ["N", 0.8333, 1.0, 0.3689], ["N", 0.6667, 0.1667, 0.3689], ["N", 0.8333, 0.5, 0.3689], ["N", 0.0, 0.8333, 0.3689], ["N", 1.0, 0.3333, 0.3689], ["H", 0.3333, 1.0, 0.3468], ["H", 0.1667, 0.1667, 0.3468], ["H", 0.3333, 0.5, 0.3468], ["H", 0.5, 0.8333, 0.3468], ["H", 0.6667, 0.6667, 0.3468], ["H", 0.6667, 0.1667, 0.3468], ["H", 0.8333, 0.5, 0.3468], ["H", 0.0, 0.8333, 0.3468], ["H", 1.0, 0.3333, 0.3468], ["Ga", 0.0037, 0.504, 0.0025], ["Ga", 0.1635, 0.835, 0.9981], ["Ga", 0.9965, 0.0005, 0.9955], ["Ga", 0.1662, 0.3351, 0.0006], ["Ga", 0.3319, 0.6699, 0.0027], ["Ga", 0.3323, 0.1686, 0.9999], ["Ga", 0.5002, 0.5028, 0.0005], ["Ga", 0.6698, 0.8379, 0.0028], ["Ga", 0.4979, 0.0028, 0.001], ["Ga", 0.6607, 0.3305, 0.0017], ["Ga", 0.8321, 0.665, 0.9968], ["Ga", 0.8339, 0.1692, 0.9998], ["N", 0.1665, 0.6733, 0.0152], ["N", 0.3296, 0.0016, 0.0138], ["N", 0.164, 0.1663, 0.0125], ["N", 0.3326, 0.5018, 0.0143], ["N", 0.5003, 0.8361, 0.0147], ["N", 0.4968, 0.335, 0.0146], ["N", 0.6683, 0.6678, 0.0136], ["N", 0.8382, 0.0054, 0.0142], ["N", 0.6667, 0.1672, 0.0147], ["N", 0.8313, 0.4993, 0.0133], ["N", 0.9963, 0.834, 0.0117], ["N", 0.0008, 0.3342, 0.0143], ["Ga", 0.1666, 0.6685, 0.0568], ["Ga", 0.3322, 0.9998, 0.0559], ["Ga", 0.1655, 0.1656, 0.0553], ["Ga", 0.3332, 0.4999, 0.0564], ["Ga", 0.5002, 0.8341, 0.0567], ["Ga", 0.4991, 0.3333, 0.0565], ["Ga", 0.6676, 0.6665, 0.0559], ["Ga", 0.8357, 0.0017, 0.056], ["Ga", 0.6671, 0.1665, 0.0565], ["Ga", 0.8328, 0.5006, 0.0558], ["Ga", 0.9992, 0.8337, 0.0546], ["Ga", 0.9999, 0.3328, 0.0564], ["N", 0.0, 0.5, 0.0701], ["N", 0.1667, 0.8333, 0.0701], ["N", 0.0, 0.0, 0.0701], ["N", 0.1667, 0.3333, 0.0701], ["N", 0.3333, 0.6667, 0.0701], ["N", 0.3333, 0.1667, 0.0701], ["N", 0.5, 0.5, 0.0701], ["N", 0.6667, 0.8333, 0.0701], ["N", 0.5, 0.0, 0.0701], ["N", 0.6667, 0.3333, 0.0701], ["N", 0.8333, 0.6667, 0.0701], ["N", 0.8333, 0.1667, 0.0701], ["Ga", 0.0, 0.5, 0.1125], ["Ga", 0.1667, 0.8333, 0.1125], ["Ga", 0.0, 0.0, 0.1125], ["Ga", 0.1667, 0.3333, 0.1125], ["Ga", 0.3333, 0.6667, 0.1125], ["Ga", 0.3333, 0.1667, 0.1125], ["Ga", 0.5, 0.5, 0.1125], ["Ga", 0.6667, 0.8333, 0.1125], ["Ga", 0.5, 0.0, 0.1125], ["Ga", 0.6667, 0.3333, 0.1125], ["Ga", 0.8333, 0.6667, 0.1125], ["Ga", 0.8333, 0.1667, 0.1125], ["N", 0.1667, 0.6667, 0.1264], ["N", 0.3333, 1.0, 0.1264], ["N", 0.1667, 0.1667, 0.1264], ["N", 0.3333, 0.5, 0.1264], ["N", 0.5, 0.8333, 0.1264], ["N", 0.5, 0.3333, 0.1264], ["N", 0.6667, 0.6667, 0.1264], ["N", 0.8333, 1.0, 0.1264], ["N", 0.6667, 0.1667, 0.1264], ["N", 0.8333, 0.5, 0.1264], ["N", 0.0, 0.8333, 0.1264], ["N", 1.0, 0.3333, 0.1264], ["Ga", 0.1667, 0.6667, 0.1688], ["Ga", 0.3333, 1.0, 0.1688], ["Ga", 0.1667, 0.1667, 0.1688], ["Ga", 0.3333, 0.5, 0.1688], ["Ga", 0.5, 0.8333, 0.1688], ["Ga", 0.5, 0.3333, 0.1688], ["Ga", 0.6667, 0.6667, 0.1688], ["Ga", 0.8333, 1.0, 0.1688], ["Ga", 0.6667, 0.1667, 0.1688], ["Ga", 0.8333, 0.5, 0.1688], ["Ga", 0.0, 0.8333, 0.1688], ["Ga", 1.0, 0.3333, 0.1688], ["N", 0.0, 0.5, 0.1827], ["N", 0.1667, 0.8333, 0.1827], ["N", 0.0, 0.0, 0.1827], ["N", 0.1667, 0.3333, 0.1827], ["N", 0.3333, 0.6667, 0.1827], ["N", 0.3333, 0.1667, 0.1827], ["N", 0.5, 0.5, 0.1827], ["N", 0.6667, 0.8333, 0.1827], ["N", 0.5, 0.0, 0.1827], ["N", 0.6667, 0.3333, 0.1827], ["N", 0.8333, 0.6667, 0.1827], ["N", 0.8333, 0.1667, 0.1827], ["Ga", 0.0, 0.5, 0.2251], ["Ga", 0.1667, 0.8333, 0.2251], ["Ga", 0.0, 0.0, 0.2251], ["Ga", 0.1667, 0.3333, 0.2251], ["Ga", 0.3333, 0.6667, 0.2251], ["Ga", 0.3333, 0.1667, 0.2251], ["Ga", 0.5, 0.5, 0.2251], ["Ga", 0.6667, 0.8333, 0.2251], ["Ga", 0.5, 0.0, 0.2251], ["Ga", 0.6667, 0.3333, 0.2251], ["Ga", 0.8333, 0.6667, 0.2251], ["Ga", 0.8333, 0.1667, 0.2251], ["N", 0.1667, 0.6667, 0.2389], ["N", 0.3333, 1.0, 0.2389], ["N", 0.1667, 0.1667, 0.2389], ["N", 0.3333, 0.5, 0.2389], ["N", 0.5, 0.8333, 0.2389], ["N", 0.5, 0.3333, 0.2389], ["N", 0.6667, 0.6667, 0.2389], ["N", 0.8333, 1.0, 0.2389], ["N", 0.6667, 0.1667, 0.2389], ["N", 0.8333, 0.5, 0.2389], ["N", 0.0, 0.8333, 0.2389], ["N", 1.0, 0.3333, 0.2389], ["H", 0.3333, 1.0, 0.261], ["H", 0.1667, 0.1667, 0.261], ["H", 0.3333, 0.5, 0.261], ["H", 0.5, 0.8333, 0.261], ["H", 0.6667, 0.6667, 0.261], ["H", 0.6667, 0.1667, 0.261], ["H", 0.8333, 0.5, 0.261], ["H", 0.0, 0.8333, 0.261], ["H", 1.0, 0.3333, 0.261], ["O", 0.1419, 0.6379, 0.6997], ["O", 0.1518, 0.7976, 0.8597], ["Hf", 0.8144, 0.3195, 0.6763], ["O", 0.8782, 0.7875, 0.7883], ["La", 0.6643, 0.6944, 0.9305], ["O", 0.8739, 0.0845, 0.7848], ["N", 0.6409, 0.524, 0.7733], ["Hf", 0.9966, 0.2945, 0.7652], ["O", 0.8276, 0.25, 0.7426], ["O", 0.7296, 0.3445, 0.7984], ["La", 0.2543, 0.2795, 0.8642], ["O", 0.6798, 0.3438, 0.6473], ["O", 0.4942, 0.3431, 0.9056], ["O", 0.6376, 0.16, 0.6966], ["Hf", 0.3344, 0.9744, 0.8614], ["O", 0.5443, 0.0916, 0.7665], ["O", 0.0282, 0.2365, 0.8674], ["N", 0.8137, 0.4887, 0.6976], ["O", 0.0074, 0.4079, 0.911], ["Hf", 0.0841, 0.6605, 0.7399], ["Hf", 0.1066, 0.0019, 0.7251], ["O", 0.6521, 0.1649, 0.9132], ["N", 0.3272, 0.4958, 0.7008], ["N", 0.5019, 0.8225, 0.9185], ["Hf", 0.5428, 0.5286, 0.808], ["O", 0.9981, 0.0049, 0.9554], ["Hf", 0.7436, 0.7481, 0.858], ["O", 0.6861, 0.8593, 0.9634], ["O", 0.3587, 0.1541, 0.6456], ["Hf", 0.0003, 0.6768, 0.6749], ["O", 0.3449, 0.188, 0.9592], ["La", 0.6928, 0.0149, 0.7305], ["O", 0.1283, 0.1523, 0.82], ["N", 0.4645, 0.3288, 0.827], ["Hf", 0.2678, 0.2433, 0.7885], ["O", 0.8276, 0.1685, 0.9598], ["Hf", 0.6424, 0.0553, 0.8731], ["O", 0.7677, 0.0124, 0.9014], ["O", 0.2524, 0.5698, 0.8517], ["Hf", 0.6133, 0.3864, 0.8677], ["N", 0.4971, 0.4981, 0.6483], ["O", 0.7473, 0.1055, 0.8371], ["N", 0.4633, 0.884, 0.8611], ["Hf", 0.4043, 0.6994, 0.882], ["O", 0.1715, 0.8417, 0.9578], ["Hf", 0.3361, 0.835, 0.9367], ["O", 0.4907, 0.3542, 0.6981], ["O", 0.6578, 0.663, 0.6936], ["La", 0.0388, 0.5562, 0.8662], ["O", 0.0285, 0.3475, 0.8077], ["La", 0.8289, 0.4406, 0.935], ["La", 0.6587, 0.3255, 0.7429], ["Hf", 0.1745, 0.5142, 0.9365], ["O", 0.019, 0.6166, 0.8158], ["O", 0.8376, 0.6577, 0.6481], ["O", 0.2009, 0.0514, 0.8662], ["La", 0.398, 0.9702, 0.6814], ["O", 0.2198, 0.6751, 0.9068], ["O", 0.1509, 0.0079, 0.7683], ["Hf", 0.6556, 0.9946, 0.9395], ["O", 0.3154, 0.4846, 0.9102], ["O", 0.0236, 0.5066, 0.9632], ["Hf", 0.3198, 0.3392, 0.7263], ["O", 0.5146, 0.8517, 0.6964], ["O", 0.1812, 0.3522, 0.9593], ["O", 0.8366, 0.1626, 0.6501], ["N", 0.3347, 0.6543, 0.6508], ["N", 0.3376, 0.0206, 0.8125], ["Hf", 0.3374, 0.9973, 0.7666], ["Hf", 0.5387, 0.1958, 0.8147], ["O", 0.1063, 0.5036, 0.7575], ["La", 0.9786, 0.1818, 0.9196], ["O", 0.9907, 0.0116, 0.6474], ["O", 0.4022, 0.2431, 0.758], ["O", 0.8559, 0.7821, 0.8941], ["O", 0.2427, 0.787, 0.7659], ["O", 0.6076, 0.7356, 0.82], ["Hf", 0.7642, 0.8772, 0.7946], ["O", 0.8725, 0.9343, 0.8361], ["Hf", 0.4926, 0.1637, 0.9347], ["O", 0.6725, 0.8265, 0.7565], ["Hf", 0.8273, 0.5508, 0.7991], ["N", 0.9964, 0.4985, 0.6511], ["O", 0.1906, 0.1889, 0.9122], ["Hf", 0.6658, 0.5045, 0.6727], ["N", 0.4914, 0.0079, 0.96], ["La", 0.0886, 0.934, 0.9191], ["O", 0.6338, 0.3101, 0.962], ["O", 0.1702, 0.3214, 0.6486], ["Hf", 0.9993, 0.1409, 0.6772], ["Hf", 0.3448, 0.35, 0.9357], ["O", 0.3111, 0.6735, 0.9631], ["O", 0.342, 0.9935, 0.9092], ["Hf", 0.9444, 0.1618, 0.8292], ["La", 0.2305, 0.5978, 0.8018], ["O", 0.4933, 0.5036, 0.9605], ["O", 0.7969, 0.4561, 0.8853], ["N", 0.555, 0.1806, 0.8584], ["N", 0.1969, 0.1837, 0.6973], ["La", 0.7794, 0.6992, 0.737], ["O", 0.8946, 0.5707, 0.7572], ["N", 0.0196, 0.7934, 0.7143], ["O", 0.301, 0.0017, 0.7214], ["N", 0.1581, 0.2606, 0.7547], ["Hf", 0.3437, 0.3045, 0.665], ["Hf", 0.4796, 0.6622, 0.6803], ["O", 0.1635, 0.8266, 0.6504], ["O", 0.9925, 0.3146, 0.6927], ["O", 0.5643, 0.6545, 0.8798], ["O", 0.3392, 0.454, 0.796], ["La", 0.0786, 0.9049, 0.8211], ["Hf", 0.1611, 0.4963, 0.6747], ["O", 0.922, 0.0124, 0.7121], ["O", 0.8173, 0.6408, 0.9569], ["N", 0.7238, 0.5732, 0.8382]]}, "definitions": "The barrier for holes is the channel's valence edge less the insulator's, and that for electrons is the insulator's conduction edge less the channel's. By our own rule, the glass's valence edge passes over one filled level for every 20 anions, which in oxides usually puts it 0.2 to 0.7 eV under the highest, and with nitrogen can put it further. Its conduction edge passes over up to as many empty levels that are spread over fewer than ten atoms.", "run_times": ["r²SCAN and HSE06 on the channel's crystal (4 atoms): 11 s on 16 vCPUs (Intel Xeon).", "melt, quench and vibrations of the glass with PET-MAD, 6 runs (99 atoms): 1,258 to 2,766 s each on 4 vCPUs (AMD EPYC, Intel Xeon).", "r²SCAN relaxation of the glass in the DFT code, 6 runs (99 atoms): 297 to 1,242 s each on 16 vCPUs (Intel Xeon).", "levels of the glass in the DFT code, once with HSE06 and twice with dielectric-dependent PBE0, 6 runs (99 atoms): 712 to 1,100 s each on 16 vCPUs (Intel Xeon).", "melt and quench of the insulator on the channel with PET-MAD, 10 runs (283 atoms): 1,078 to 2,027 s each on 16 vCPUs (AMD EPYC, Intel Xeon).", "r²SCAN relaxation of the stack in the DFT code, 10 runs (373 atoms): 507 to 1,505 s each on 16 vCPUs (Intel Xeon)."]}